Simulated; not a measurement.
{"formula": "LiH2At", "space_group": "Cmcm", "property": "electric field gradients and quadrupole couplings", "method": {"name": "r²SCAN+rVV10", "program": "dft", "known_error": "In our tests on 74 crystals, 83 quadrupole couplings of various elements lay typically 10% from the measured ones, and within 25% four times in five, though small ones can be far off."}, "notes": ["The gradients are for atoms at rest. Vzz is the tensor's principal value of largest size. A coupling is the size of eQVzz/h, for the isotope's tabulated quadrupole moment Q (Stone, IAEA, INDC(NDS)-0833, 2021).", "Spin–orbit coupling is left out, which can move the gradients at and beside At. In our tests it moved some heavy elements' by next to nothing, and Bi's in Bi₂Se₃ by over half.", "We haven't compared a gradient at At with measurement, so the known error doesn't cover it.", "Our tests had no ²H.", "The remaining notes are on the crystal's structure and ground state.", "Nearly all the compounds of At from which the hull is built are copies of like elements' compounds, so a missing competing phase is likelier than usual.", "Spin–orbit coupling, left out unless a result names it, is strong in At. In our r²SCAN tests it raised four astatides' formation energies by 0.2 eV per At atom, lowered KAtF₄'s by as much, and narrowed the astatides' gaps by up to 0.9 eV.", "The gap in r²SCAN+rVV10 is typically 20 to 30% too narrow, by our tests.", "With spin–orbit coupling a gap in r²SCAN+rVV10 is usually too narrow, so it needn't be nearer the real one than the gap without."], "structure": {"cell": {"a": 4.82, "b": 14.055, "c": 4.976}, "sites": [["Li", "4c", 0, 0.245, 0.25], ["H", "8f", 0, 0.4396, 0.6751], ["At", "4c", 0, 0.8579, 0.25]], "relaxed_in": "r²SCAN+rVV10", "starting_structure": "a guess, made by putting other elements into another crystal's structure, with its cell estimated from like compounds, by learned potentials and a fit to DFT's volumes"}, "values": {"sites": {"Li": {"Vzz_1e21_V_per_m2": 0.037, "asymmetry": 0.27, "Vzz_axis": "along b", "isotope": "7Li", "quadrupole_coupling_size_MHz": 0.036, "highest_NQR_line_MHz": 0.018}, "H": {"Vzz_1e21_V_per_m2": 3.23, "asymmetry": 0.01, "isotope": "2H", "quadrupole_coupling_size_MHz": 0.223, "highest_NQR_line_MHz": 0.168}, "At": {"Vzz_1e21_V_per_m2": -6.92, "asymmetry": 0.2}}}, "ground_state": {"method": "r²SCAN+rVV10", "program": "dft", "energy_above_hull_meV_per_atom": 18, "magnetic_order": "none"}, "run_times": {"this_property": ["r²SCAN+rVV10 single point with electric field gradients (8 atoms, 216 k-points): 17 s on 4 vCPUs (Intel Xeon)."]}}